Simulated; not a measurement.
{"step": "EtCpH* → (EtCp)* + H*", "abbreviations": {"EtCpH": "1-ethylcyclopentadiene, C7H10", "EtCp": "ethylcyclopentadienyl, C7H9"}, "face": "Ru(10-15)", "about": "Part of a network of reactions for the thermal atomic layer deposition of Ru on itself. The slab was cut from the crystal at rev-vdW-DF2's lattice (a = 2.711, c = 4.276 Å), and is 7.2 Å thick, with its lowest 50% of atoms held. It has narrow (0001) terraces, between steps of both close-packed sorts. In rev-vdW-DF2's tests of this slab with Cl, CO and an adatom, a finer k-mesh than the energies' moved an energy of adsorption by up to 0.01 eV (0.6%), a wider cell (where the site was the same) by 0.01 eV (0.6%), and more held layers by 0.13 eV (7.0%), where the percentages are of those energies' mean size.", "method": "Plane-wave PAW DFT in our DFT code. rev-vdW-DF2 made the structures and vibrations, from starts that learned potentials proposed, and r²SCAN+rVV10, optB88-vdW and RPBE are single points on those structures. optB88-vdW is close kin to rev-vdW-DF2, so their agreement shows little, and RPBE has no dispersion, so it binds large fragments too weakly. A star marks what is adsorbed. Each fragment is alone in its cell on a clean face, where a film that grows is crowded and rough. Energies are electronic, with no zero-point energy unless they say so. The slab is Ru80, with its lowest 40 atoms held, in a cell of 1.35 nm² by 25 Å, with a dipole correction. Its k-mesh is 2×2 shifted for structures and 3×3 for energies, which are extrapolated from a Gaussian smearing of 0.2 eV. Each energy had a search for lower electronic states. rev-vdW-DF2's also tested for a magnet, and the other methods have spin only where it found one. Wavenumbers are with the slab held still, so by the reduced mass the stretch of a bond to one of its atoms is too low, by up to about half where that atom is much the lighter. Reactants and products are each at their lowest found, and apart, from runs that aren't among those timed here. Free molecules and solids were relaxed in rev-vdW-DF2 too, in cells and meshes of their own, and each method has one cutoff for them and the slab. Atoms count as bonded within 1.22 times the sum of their covalent radii plus 0.1 Å, and hollows of different stacking aren't told apart.", "search": "The learned potential PET-MAD began 18 scans and 40 guesses with the bonds half made, and refined the lowest, which it also tried at 24 other places. Another learned potential climbed from 32 copies of the lowest tops. DFT tried 4 of the lowest paths, and a lower one may exist. Moves between sites and conformers are taken to be faster than the step. One calculator jumped between all these structures, which is the likely cause of any warning on its trajectory's energy.", "known_errors": ["Against 15 barriers of small molecules on Ru, Rh, Ir and NiAl, derived from measurements (three are those of functionals that match molecular beams, one of them RPBE), the mean absolute error was 0.41 eV (46% of the mean size) in rev-vdW-DF2, 0.50 (55%) in r²SCAN+rVV10, 0.35 (39%) in optB88-vdW and 0.16 (18%) in RPBE. On average rev-vdW-DF2 put the 7 from the gas 0.56 eV (77%) too low, the 5 splittings on the surface 0.29 eV (31%) too low and the 3 recombinations 0.28 eV (22%) too high. In rev-vdW-DF2, 29 differences between them of over 0.2 eV (0.87 on average) were 58% off, and 86% had the right sign. So rev-vdW-DF2 missed our pass mark (0.2 eV and 25%, with differences under 50% off and 85% right in sign). RPBE met it. Trends between faces are barely tested. No measured case had a halogen, a precursor or a large ligand, or was on Mo or a silicide.", "A random 162 steps were searched again on PET-MAD alone, about three times as hard and from another seed. In rev-vdW-DF2 its top was over 0.1 eV lower (about 14% of a typical barrier) in 24, and that much higher in 11. Only 10 of the lower ones were converged saddles that lead to the products, and those were at most 0.5 eV lower.", "As a test of the program alone, VASP made r²SCAN+rVV10 single points on the same structures for 1099 steps of smaller fragments without spin. Its barriers differed from our DFT code's by a mean 0.004 eV (0.6% of their mean size), and by at most 0.03."], "outcome": "The top is a saddle that was converged on DFT's forces, with a negative curvature along its mode. DFT relaxations from its two sides gave the structures before and after it. Those could stop at 0.05 eV/Å, so either may be a shelf and no true minimum.", "top_above_the_reactants_eV": {"rev-vdW-DF2": 0.53, "r²SCAN+rVV10": 0.57, "optB88-vdW": 0.6, "RPBE": 0.58, "range": "0.07 eV, 12% of their mean size (0.07 eV without RPBE)"}, "top_above_the_free_molecule_eV": {"rev-vdW-DF2": -2.51, "r²SCAN+rVV10": -2.89, "optB88-vdW": -2.36, "RPBE": -0.77, "range": "2.12 eV, 99% of their mean size (0.53 eV without RPBE)", "signs": "agree"}, "reaction_energy_eV": {"rev-vdW-DF2": -0.4, "r²SCAN+rVV10": -0.42, "optB88-vdW": -0.32, "RPBE": -0.3, "range": "0.12 eV, 33% of their mean size (0.10 eV without RPBE)", "signs": "agree"}, "rates": {"about": "By transition-state theory, at kT/h over the highest in free energy of the top and the two sides, with no tunnelling, diffusion or count of equivalent paths. Where two fragments meet, a constant is per site, and is to be multiplied by both coverages. The adsorbate's atoms vibrate harmonically on a rigid slab, with imaginary modes and those under 50 cm⁻¹ raised to that, which understates the entropy of what is loosely bound.", "°C": [200, 300, 400], "forward": {"rev-vdW-DF2_zero_point_change_to_the_top_eV": -0.13, "rev-vdW-DF2_prefactor_over_the_top_at_300_°C_per_s": "1.5e+13", "log10_rate_constant_per_s": {"rev-vdW-DF2": [8.8, 9.6, 10.2], "r²SCAN+rVV10": [8.4, 9.3, 9.9], "optB88-vdW": [8.1, 9.0, 9.7], "RPBE": [8.3, 9.2, 9.9], "range": [0.7, 0.6, 0.5], "range_without_RPBE": [0.7, 0.6, 0.5]}}, "backward": {"rev-vdW-DF2_zero_point_change_to_the_top_eV": 0.0, "rev-vdW-DF2_prefactor_over_the_top_at_300_°C_per_s": "6.3e+12", "log10_rate_constant_per_s": {"rev-vdW-DF2": [2.9, 4.6, 5.9], "r²SCAN+rVV10": [2.2, 4.1, 5.4], "optB88-vdW": [3.0, 4.7, 5.9], "RPBE": [3.4, 5.1, 6.2], "range": [1.2, 1.0, 0.8], "range_without_RPBE": [0.8, 0.6, 0.5]}}, "from_the_gas": {"about": "Of an ideal gas that is trapped at every collision, and then either leaves or takes this step, on 15 sites a nm².", "collisions_per_site_and_s_at_10_Pa": [8300.0, 7600.0, 7000.0], "log10_chance_per_collision": {"rev-vdW-DF2": [0.0, 0.0, 0.0], "r²SCAN+rVV10": [0.0, 0.0, 0.0], "optB88-vdW": [0.0, 0.0, 0.0], "RPBE": [0.0, 0.0, 0.0], "range": [0.0, 0.0, 0.0], "range_without_RPBE": [0.0, 0.0, 0.0]}}}, "in_rev-vdW-DF2": {"apart": {"EtCpH*": "H to 1 Ru; C to 1 Ru (×4)", "(EtCp)*": "C to 1 Ru (×4); C to 2 Ru", "H*": "H to 2 Ru"}, "along_the_path": {"before": {"eV_against_the_top_on_the_structures_mesh": -0.1, "parting_C15–H16_Å": 1.18, "bonded": "C to 1 Ru (×5); H to 1 Ru"}, "top": {"eV_against_the_top_on_the_structures_mesh": 0.0, "parting_C15–H16_Å": 1.47, "bonded": "C to 1 Ru (×5); H to 1 Ru"}, "after": {"eV_against_the_top_on_the_structures_mesh": -0.63, "parting_C15–H16_Å": 2.56, "bonded": "C to 1 Ru (×4); H to 2 Ru"}}, "at_the_top": {"bonds_to_the_slab_Å": {"C8–Ru(s)": [2.32], "C9–Ru(s)": [2.16], "C11–Ru(s)": [2.37], "C13–Ru(s)": [2.13], "C15–Ru(s)": [2.27], "H16–Ru(s)": [1.73]}, "own_bonds_Å": {"C1–C5": 1.52, "C5–C8": 1.5, "C8–C9": 1.43, "C9–C11": 1.43, "C11–C13": 1.47, "C8–C15": 1.51, "C13–C15": 1.47}, "bader_charge_e": -0.28, "bader_charges_e": {"C1": 0.01, "C5": 0.05, "C8": -0.08, "C9": -0.12, "C11": -0.11, "C13": -0.12, "C15": -0.09}, "work_function_eV": {"clean": 4.87, "with_it": 4.23}, "d_band_centre_of_the_bonded_atoms_when_clean_eV": -1.32, "largest_move_of_a_slab_atom_Å": 0.09, "wavenumbers_cm-1": "849i 46 75 99 108 151 215 242 280 313 386 418 561 588 610 703 750 757 762 768 837 850 934 962 980 1014 1036 1047 1064 1128 1194 1221 1237 1279 1315 1339 1354 1381 1414 1431 1436 1658 2832 2879 2887 2972 3004 3007 3069 3089 3103", "structure_Å": "C1 0.00 0.00 2.54; H2 -0.98 -0.44 2.75; H3 0.67 -0.23 3.38; H4 0.39 -0.51 1.63; C5 -0.12 1.50 2.30; H6 -0.89 1.70 1.53; H7 -0.50 1.99 3.22; C8 1.16 2.19 1.92; C9 2.48 1.67 2.09; H10 2.75 0.68 2.44; C11 3.40 2.74 1.82; H12 4.49 2.65 1.92; C13 2.68 4.02 1.86; H14 3.12 4.89 2.35; C15 1.25 3.69 1.90; H16 0.50 4.13 0.71; H17 0.57 4.26 2.54; Ru(s) 2.30 1.81 -0.06; Ru(s) 1.98 4.49 -0.10"}}, "notes": ["No barrier was sought between the gas and its adsorbed state."], "run_times": ["a search for a fragment's poses with the learned potential PET-MAD (97 atoms): 949 s on 16 vCPUs (Intel Xeon).", "a search for a step's saddles with the learned potential PET-MAD (97 atoms): 873 s on 16 vCPUs (Intel Xeon).", "rev-vdW-DF2 search for a saddle and its ends in our DFT code, with the learned potential PET-MAD choosing the steps, 2 runs (97 atoms): 542 to 1,558 s each on 16 vCPUs (AMD EPYC).", "rev-vdW-DF2 relaxation of a slab in our DFT code (80 atoms): 45 s on 16 vCPUs (AMD EPYC).", "rev-vdW-DF2 single point on a slab in our DFT code, with a search for lower electronic states, 3 runs (80 to 97 atoms): 31 to 743 s each on 16 vCPUs (AMD EPYC).", "r²SCAN+rVV10 single point on a slab in our DFT code, with a search for lower electronic states, 2 runs (80 to 97 atoms): 170 to 369 s each on 16 vCPUs (AMD EPYC, Intel Xeon).", "optB88-vdW single point on a slab in our DFT code, with a search for lower electronic states, 2 runs (80 to 97 atoms): 45 to 67 s each on 16 vCPUs (AMD EPYC).", "RPBE single point on a slab in our DFT code, with a search for lower electronic states, 2 runs (80 to 97 atoms): 39 to 153 s each on 16 vCPUs (AMD EPYC, Intel Xeon).", "searches for saddles and their ends with a learned potential, and not DFT (97 atoms): 28 s on one shared H100.", "rev-vdW-DF2 force constants of an adsorbate by finite differences in our DFT code, 3 runs (97 atoms): 790 to 1,157 s each on 16 vCPUs (AMD EPYC, Intel Xeon)."]}